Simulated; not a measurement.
{"property": "adsorption energy beyond DFT", "adsorbate": "NH3", "adsorbate_name": "ammonia", "adsorbate_formula": "H3N", "surface": "bare rutile SnO₂(110)", "series": ["Adsorption of the hydrides of C, N, O and F on bare rutile SnO₂(110), changing the element", "Adsorption of the hydrides of group 15 on bare rutile SnO₂(110), changing the element", "Adsorption of NHx on bare rutile SnO₂(110), changing the number of H", "Adsorption of NH3 on bare oxides, changing the oxide", "Adsorption of NH3 on the bare (110) faces of rutile oxides, changing the metal", "Adsorption of NH3 on rutile SnO₂(110), changing how the surface is ended"], "definition": "The energy of the slab with one adsorbate, less those of the relaxed clean slab and the free adsorbate, so that a negative one means binding. It has no zero-point, thermal or spin–orbit term.", "slab": "The slab was cut from the bulk crystal, with 4 trilayers, of which the lowest 2 are held. Its back is bare and relaxed. Its cell has 96 O and 48 Sn, and one adsorbate on one side, which is 0.78 per nm².", "structures": "A value beyond DFT is from single points on r²SCAN+rVV10's lattice and structures, and not at its own minimum. The structure with the adsorbate is the lowest found in which it stays whole, from poses that learned potentials proposed. Its N is bonded to 1 Sn of the surface. It donates 1 hydrogen bond.", "methods": {"RPA": "Exact exchange and the RPA's correlation on PBEsol's orbitals, with PAW, cutoffs of 570 eV for the orbitals and 200 eV for the response, and the DFT code's own corrections for that cutoff and for the mesh. It takes the whole slab, without spin, in a cell 26 Å high, with the Γ point, and the free adsorbate in a box. rSE adds renormalised single excitations.", "the functionals": "Plane-wave PAW DFT, with a dipole correction and Gaussian smearing of 0.01 eV, extrapolated to none. r²SCAN+rVV10 relaxed the slabs at a cutoff of 570 eV with the Γ point. rev-vdW-DF2, RPBE-D3, HSE06-D3 and ωB97M-V are self-consistent single points on those structures, at 510 eV (570 for ωB97M-V). D3 is the dftd3 library's, with zero damping for RPBE and Becke–Johnson damping for HSE06. The free adsorbate is in a box, at Γ. The DFT code's cutoffs are the middle of a smooth edge, and its single points have its search for lower electronic states. The slab's runs have no spin, and that with the adsorbate was tested for a magnetic state."}, "known_errors": {"beyond DFT": "Against 25 measured energies of small molecules on bare MgO, TiO₂ and ZnO, RPA+rSE erred by 0.15 eV (24%) on average, nearly all by binding too strongly, which met our marks; RPA erred by 0.09 eV (15%) on average, which met our marks; r²SCAN+rVV10 erred by 0.12 eV (20%) in the same cases. In 76 adsorptions on covalent faces, mostly weak ones (with a median of 0.4 eV), correcting a cluster to CCSD(T) moved RPA+rSE by 0.03 eV (6%) on average, and the RPA alone lay 0.09 eV (17%) from the result. In tests of convergence alone, a finer mesh or a higher response cutoff moved the RPA by 0.01 eV (1%) on average.", "the functionals": "Against 25 measured energies of small molecules on bare MgO, TiO₂ and ZnO, r²SCAN+rVV10 passed our check. It missed them by 0.12 eV on average (20% of their mean), always binding too strongly, and changes between like cases by 0.08 eV (23%). The other methods' errors in the energies were 9% in rev-vdW-DF2, 17% in RPBE-D3, 24% in HSE06-D3 and 19% in ωB97M-V. In 76 adsorptions of molecules on silicon and, less often, its oxide and nitride, mostly weak ones, the mean differences from our values corrected to CCSD(T) were 8% (0.05 eV) for r²SCAN+rVV10, 10% for rev-vdW-DF2, 12% for ωB97M-V, 15% for RPBE-D3 and 17% for HSE06-D3. In 70 random cases, two searches that were at least as thorough as this one differed by over 0.05 eV in five (by up to 1.2 eV, or about 50%), and in a sixth only one of them found a minimum with the molecule whole. So a lower structure is missed in a few per cent or more. In 25 cases, 1.3 to 2 times the area moved the energy by 0.02 eV on average (1%), and 0.19 at most. In 27 cases on nine crystalline faces, a slab half as thick again moved it by 0.01 eV on average (1%) and 0.08 at most, but on rutile TiO₂(110) the thickness moved it by up to 0.3 eV (12%)."}, "notes": ["Binding on this face changes with the number of layers. On the bare slab, split water is bound about 0.1 eV (6%) more weakly than with five or six."], "adsorption_energy_eV": {"RPA+rSE": -1.76, "RPA": -1.83, "r²SCAN+rVV10": -1.98, "rev-vdW-DF2": -1.74, "RPBE-D3": -1.58, "HSE06-D3": -1.96, "ωB97M-V": -2.01}, "agreement": "All the methods agree on the sign.", "parts_of_RPA+rSE_eV": {"without_correlation": -1.66, "RPA_correlation": -0.17, "single_excitations": 0.07}, "structure": {"about": "In Å, from the slab's nearest atom, with z along the outward normal.", "cell_ang": [[11.709, 0.0, 0.0], [4.018, 10.997, 0.0], [0.0, 0.0, 30.0]], "adsorbate": ["N 1.60 -2.29 0.76", "H 1.14 -3.07 1.22", "H 1.01 -1.44 0.81", "H 2.49 -2.13 1.22"], "nearest_atoms_of_the_slab": ["O 0.00 0.00 0.00", "Sn 1.82 -2.60 -1.43", "O -0.26 -2.52 -1.40", "O 2.46 -0.62 -1.40", "O 1.19 -4.57 -1.27", "O 3.88 -2.69 -1.27", "Sn -1.41 -0.79 -1.19", "Sn 1.23 1.05 -1.19", "O 3.71 -5.31 0.01", "Sn -0.81 -4.46 -1.59", "Sn 4.47 -0.77 -1.59", "O -2.70 -1.71 0.01", "O 2.53 1.95 0.01"]}, "run_times": ["the RPA on PBEsol's orbitals, in the DFT code, 2 runs (144 to 148 atoms): 84 to 85 s each on one H200.", "the RPA on PBEsol's orbitals, for the free adsorbate, in the DFT code (4 atoms): 13 s on one H100."]}